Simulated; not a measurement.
{"material": "YPb₂ on InAlAs₂(001)", "family": "metallic compounds on III–V and II–VI semiconductors", "design": {"semiconductor": "InAlAs2", "face": "(001)", "contact": "YPb2"}, "name": "YPb₂ on InAlAs₂(001)", "semiconductor": "InAlAs2", "semiconductor_face": "(001)", "contact": "YPb2", "contact_structure": "relaxed from COD 1523371", "contact_space_group": "Cmcm", "spin": "none, so any magnetic order is left out", "terminating_element": null, "segregated_element": null, "method": "Periodic cells of alternating semiconductor and contact, each with two interfaces and its own orientation of the contact, which takes the strain. The learned potential PET-MAD chose each cell's endings and arrangement. Our DFT code then relaxed all but the semiconductor's middle in r²SCAN (PAW, 480 eV). A barrier joins r²SCAN's Fermi level to the bulk's HSE06 band edges through the electrostatic potential in that middle, with spin–orbit coupling in the valence edge. It and the interface energy are means of the cell's two interfaces. The interface energy is against the bulk semiconductor and the strained contact, whose strain energy is the learned potential's, at the chemical potentials given, which are in the middle of any range that is left free, and against the pure element for any added atoms. That with no reservoir has each cell at the potentials that favour it least, of those that the two crystals allow with the difference between the two mixed elements held as given. A relaxation has settled once its forces are under 0.12 eV/Å and the next step promises under 0.03 eV, or once they are under 0.35 eV/Å and two steps have gained under 0.03 eV.", "check_against_measurements": {"summary": "This method failed its comparison with measurements on such contacts. Against 47 published barriers of cleanly laid contacts on III–V crystals, nearly all pure metals and two on an antimony-covered face, it was 0.30 eV off (root mean square), and 0.19 eV too low on average. The difference between two contacts on one crystal was 0.22 eV off, which is worse than the 0.17 eV of predicting none, though the difference between two semiconductors under one metal did beat that. These compounds, the ordered alloys and interface energies are unchecked. So these values are this method's, and aren't known to be a real contact's.", "properties": {}}, "notes": ["arsenic's chemical potential is against its layers as r²SCAN relaxed them, which lie much further apart than in grey arsenic", "every interface is clean and at 0 K; the search lets the outer 3 to 4 Å of each crystal mix, which for a reactive metal can take up most or all of the contact, as that may be only 11 Å thick", "the search is short and can miss the lowest arrangement, and the barriers have no image lowering or band bending", "the k-mesh is shifted to leave out the zone's centre, so states at a band's very edge aren't sampled; a negative barrier means that the Fermi level lies in the band, and its size is rough", "VASP supplied the band edges' small steps from the k-mesh to the true extrema, and the spin–orbit shift", "the two mixed elements' chemical potentials differ as the energies of formation of InAs and AlAs do, or as nearly as the contact allows", "InAlAs₂ is an ordered crystal, which stands for the alloy with equal parts"], "caution": "Some of these results are doubtful; see the notes after them.", "electron_barrier_eV": 0.25, "hole_barrier_eV": 1.11, "hse06_band_gap_eV": 1.36, "interface_energy_J_per_m2": -0.23, "interface_energy_with_no_reservoir_J_per_m2": 0.38, "values_are": "means over the cells", "cells_without_a_result": 0, "barrier_standard_error_eV": 0.42, "barrier_standard_error_is": "from the difference between a cell's two interfaces", "chemical_potentials_against_the_elements_eV": {"In": -0.37, "Al": -0.85, "As": -0.37, "Y": -0.78, "Pb": -0.39}, "cells": [{"contact_face": "(110)", "contact_strains_percent": [6.6, 3.5], "area_angstrom2": 86.3, "formula": "Al20As45In20Pb24Y18", "electron_barrier_eV": 0.25, "hole_barrier_eV": 1.11, "interface_energy_J_per_m2": -0.23, "rough_electron_barriers_at_the_semiconductors_upper_and_lower_faces_from_the_field_in_its_middle_eV": [0.66, -0.17], "k_mesh": [4, 4, 1], "largest_force_eV_per_angstrom": 0.085, "relaxation_settled": true, "thickest_mixed_layer_angstrom": 0.5, "contact_atoms": 42, "contact_atoms_over_3.6_angstrom_from_the_semiconductors": 28, "structure_from_the_learned_potential": {"lattice_angstrom": [[4.156, 8.311, 0.0], [-8.311, 4.156, 0.0], [-1.808, -0.036, 39.993]], "species": ["Pb", "Pb", "Pb", "Pb", "Pb", "Pb", "Y", "Y", "Y", "Y", "As", "As", "Y", "As", "As", "As", "In", "In", "In", "In", "In", "As", "As", "As", "As", "As", "Al", "Al", "Al", "Al", "Al", "As", "As", "As", "As", "As", "In", "In", "In", "In", "In", "As", "As", "As", "As", "As", "Al", "Al", "Al", "Al", "Al", "As", "As", "As", "As", "As", "In", "In", "In", "In", "In", "As", "As", "As", "As", "As", "Al", "Al", "Al", "Al", "Al", "As", "As", "As", "As", "As", "In", "In", "In", "In", "In", "As", "As", "As", "As", "As", "Al", "Al", "Al", "Al", "As", "Y", "As", "As", "Al", "As", "As", "Y", "Y", "Y", "Y", "Pb", "Pb", "Pb", "Pb", "Pb", "Pb", "Pb", "Pb", "Y", "Y", "Y", "Y", "Pb", "Pb", "Pb", "Pb", "Pb", "Pb", "Pb", "Pb", "Y", "Y", "Y", "Y", "Pb", "Pb"], "cartesian_positions_angstrom": [[-2.757, 10.047, -15.771], [0.663, 8.327, -15.892], [-2.156, 6.748, -15.477], [2.373, 5.73, -15.452], [-1.589, 3.15, -15.159], [-6.632, 6.889, -15.021], [0.057, 6.157, -13.175], [-0.042, 10.317, -13.351], [-4.13, 10.339, -12.831], [-4.131, 6.16, -13.028], [-2.047, 8.281, -12.192], [-6.194, 4.097, -12.162], [-0.029, 2.04, -12.537], [2.031, 8.283, -12.138], [-2.109, 4.197, -12.076], [-6.198, 8.318, -11.972], [-2.015, 10.334, -10.265], [-2.054, 6.296, -10.248], [2.069, 6.265, -10.186], [-2.205, 2.049, -10.221], [-6.144, 6.199, -10.174], [-0.02, 2.064, -8.703], [-4.115, 10.412, -8.66], [-0.008, 6.249, -8.626], [-4.097, 6.249, -8.598], [-0.034, 10.394, -8.577], [-4.143, 4.173, -7.224], [-4.161, 8.348, -7.253], [0.009, 0.009, -7.276], [0.004, 4.151, -7.288], [0.003, 8.306, -7.223], [-6.235, 4.163, -5.928], [-6.242, 8.31, -5.936], [2.095, 8.311, -5.928], [-2.054, 4.15, -5.927], [-2.085, 8.313, -5.919], [-2.078, 10.389, -4.298], [-6.233, 6.233, -4.298], [2.078, 6.233, -4.298], [-2.078, 2.078, -4.298], [-2.078, 6.233, -4.298], [-4.156, 2.078, -2.695], [-4.156, 6.233, -2.695], [-4.156, 10.389, -2.695], [0.0, 2.078, -2.695], [0.0, 6.233, -2.695], [-4.156, 4.156, -1.348], [-4.156, 8.311, -1.348], [0.0, 0.0, -1.348], [0.0, 4.156, -1.348], [0.0, 8.311, -1.348], [-6.233, 4.156, 0.0], [-6.233, 8.311, 0.0], [2.078, 8.311, 0.0], [-2.078, 4.156, 0.0], [-2.078, 8.311, 0.0], [-2.078, 10.389, 1.603], [-6.233, 6.233, 1.603], [2.078, 6.233, 1.603], [-2.078, 2.078, 1.603], [-2.078, 6.233, 1.603], [-4.156, 2.078, 3.206], [-4.156, 6.233, 3.206], [-4.156, 10.389, 3.206], [0.0, 2.078, 3.206], [0.0, 6.233, 3.206], [-4.156, 4.156, 4.554], [-4.156, 8.311, 4.554], [0.0, 0.0, 4.554], [0.0, 4.156, 4.554], [0.0, 8.311, 4.554], [-6.239, 4.16, 5.896], [-6.255, 8.291, 5.944], [2.086, 8.349, 5.903], [-2.067, 4.11, 5.914], [-2.074, 8.306, 5.882], [-2.023, 6.217, 7.452], [-2.049, 10.387, 7.466], [2.074, 6.27, 7.475], [-6.293, 6.189, 7.561], [-2.046, 2.068, 7.594], [-4.133, 10.398, 9.01], [-4.12, 6.082, 9.037], [0.005, 6.434, 9.109], [-0.018, 10.336, 9.144], [-0.012, 2.082, 9.284], [-4.119, 8.232, 10.146], [0.193, 4.316, 10.271], [-4.064, 4.072, 10.464], [-0.212, 8.384, 10.655], [-6.011, 8.517, 11.7], [-4.139, 10.924, 11.753], [-2.361, 8.452, 11.924], [-1.92, 4.231, 11.783], [-0.65, 1.875, 11.805], [1.674, 8.544, 12.277], [-5.588, 4.046, 12.35], [-4.116, 6.517, 13.074], [0.258, 4.364, 13.569], [-3.433, 2.619, 13.801], [-7.415, 4.81, 14.362], [2.354, 6.839, 14.599], [-2.704, 9.673, 14.852], [-1.955, 5.649, 15.552], [-5.911, 7.513, 15.643], [-0.983, 2.57, 16.139], [-4.896, 4.49, 16.246], [0.178, 8.852, 16.36], [-4.424, 11.484, 17.329], [0.748, 5.721, 17.417], [-3.364, 7.71, 17.53], [-2.774, 3.797, 18.469], [-6.956, 5.892, 18.389], [1.848, 8.937, 19.304], [-1.607, 10.385, 18.658], [-1.224, 6.851, 19.778], [-5.47, 8.882, 19.663], [-0.196, 3.766, 20.314], [-4.341, 5.846, 20.385], [-4.214, 2.434, 21.574], [-7.614, 3.842, 20.871], [1.412, 6.735, 21.651], [-2.991, 8.899, 21.635], [-2.011, 4.998, 22.616], [-6.434, 7.046, 22.555], [-1.511, 1.0, 22.93], [-6.345, 4.108, 23.984]]}, "structure_relaxed_in_r2scan": {"lattice_angstrom": [[4.156, 8.311, 0.0], [-8.311, 4.156, 0.0], [-1.766, -0.112, 39.941]], "species": ["Pb", "Pb", "Pb", "Pb", "Pb", "Pb", "Y", "Y", "Y", "Y", "As", "As", "Y", "As", "As", "As", "In", "In", "In", "In", "In", "As", "As", "As", "As", "As", "Al", "Al", "Al", "Al", "Al", "As", "As", "As", "As", "As", "In", "In", "In", "In", "In", "As", "As", "As", "As", "As", "Al", "Al", "Al", "Al", "Al", "As", "As", "As", "As", "As", "In", "In", "In", "In", "In", "As", "As", "As", "As", "As", "Al", "Al", "Al", "Al", "Al", "As", "As", "As", "As", "As", "In", "In", "In", "In", "In", "As", "As", "As", "As", "As", "Al", "Al", "Al", "Al", "As", "Y", "As", "As", "Al", "As", "As", "Y", "Y", "Y", "Y", "Pb", "Pb", "Pb", "Pb", "Pb", "Pb", "Pb", "Pb", "Y", "Y", "Y", "Y", "Pb", "Pb", "Pb", "Pb", "Pb", "Pb", "Pb", "Pb", "Y", "Y", "Y", "Y", "Pb", "Pb"], "cartesian_positions_angstrom": [[-2.824, 10.078, -15.766], [0.698, 8.3, -15.902], [-2.163, 6.838, -15.459], [2.326, 5.702, -15.444], [-1.552, 3.137, -15.095], [-6.577, 6.795, -15.008], [0.041, 6.176, -13.158], [-0.067, 10.279, -13.381], [-4.161, 10.323, -12.833], [-4.121, 6.157, -13.046], [-2.06, 8.296, -12.145], [-6.2, 4.092, -12.142], [-0.034, 2.022, -12.543], [2.025, 8.25, -12.133], [-2.114, 4.197, -12.098], [-6.22, 8.311, -11.985], [-2.026, 10.34, -10.262], [-2.058, 6.269, -10.261], [2.065, 6.243, -10.19], [-2.208, 2.049, -10.242], [-6.143, 6.194, -10.179], [-0.022, 2.066, -8.685], [-4.124, 10.409, -8.632], [-0.013, 6.243, -8.604], [-4.1, 6.246, -8.578], [-0.032, 10.394, -8.566], [-4.144, 4.171, -7.228], [-4.16, 8.344, -7.255], [0.006, 0.011, -7.278], [0.004, 4.141, -7.288], [0.001, 8.302, -7.23], [-6.237, 4.162, -5.914], [-6.24, 8.311, -5.921], [2.091, 8.312, -5.914], [-2.057, 4.151, -5.913], [-2.084, 8.314, -5.906], [-2.078, 10.389, -4.298], [-6.233, 6.233, -4.298], [2.078, 6.233, -4.298], [-2.078, 2.078, -4.298], [-2.078, 6.233, -4.298], [-4.156, 2.078, -2.695], [-4.156, 6.233, -2.695], [-4.156, 10.389, -2.695], [0.0, 2.078, -2.695], [0.0, 6.233, -2.695], [-4.156, 4.156, -1.348], [-4.156, 8.311, -1.348], [0.0, 0.0, -1.348], [0.0, 4.156, -1.348], [0.0, 8.311, -1.348], [-6.233, 4.156, 0.0], [-6.233, 8.311, 0.0], [2.078, 8.311, 0.0], [-2.078, 4.156, 0.0], [-2.078, 8.311, 0.0], [-2.078, 10.389, 1.603], [-6.233, 6.233, 1.603], [2.078, 6.233, 1.603], [-2.078, 2.078, 1.603], [-2.078, 6.233, 1.603], [-4.156, 2.078, 3.206], [-4.156, 6.233, 3.206], [-4.156, 10.389, 3.206], [0.0, 2.078, 3.206], [0.0, 6.233, 3.206], [-4.156, 4.156, 4.554], [-4.156, 8.311, 4.554], [0.0, 0.0, 4.554], [0.0, 4.156, 4.554], [0.0, 8.311, 4.554], [-6.242, 4.168, 5.884], [-6.253, 8.295, 5.93], [2.086, 8.361, 5.897], [-2.069, 4.112, 5.9], [-2.073, 8.315, 5.871], [-2.036, 6.221, 7.446], [-2.056, 10.396, 7.474], [2.067, 6.278, 7.484], [-6.301, 6.195, 7.567], [-2.025, 2.079, 7.612], [-4.143, 10.41, 9.003], [-4.126, 6.097, 9.011], [-0.009, 6.432, 9.094], [-0.02, 10.369, 9.112], [-0.003, 2.09, 9.298], [-4.125, 8.241, 10.146], [0.186, 4.327, 10.285], [-4.053, 4.098, 10.456], [-0.227, 8.411, 10.62], [-6.014, 8.532, 11.694], [-4.089, 10.952, 11.769], [-2.364, 8.462, 11.897], [-1.93, 4.221, 11.778], [-0.686, 1.866, 11.86], [1.643, 8.545, 12.226], [-5.592, 4.119, 12.314], [-4.134, 6.556, 13.124], [0.244, 4.354, 13.582], [-3.506, 2.6, 13.798], [-7.361, 4.801, 14.42], [2.327, 6.862, 14.599], [-2.71, 9.675, 14.89], [-1.908, 5.705, 15.556], [-5.966, 7.561, 15.692], [-0.925, 2.636, 16.151], [-4.804, 4.584, 16.265], [0.118, 8.878, 16.346], [-4.362, 11.512, 17.276], [0.775, 5.771, 17.434], [-3.359, 7.747, 17.499], [-2.773, 3.74, 18.492], [-6.971, 5.899, 18.394], [1.797, 8.821, 19.164], [-1.634, 10.396, 18.726], [-1.276, 6.795, 19.761], [-5.464, 8.85, 19.68], [-0.191, 3.747, 20.324], [-4.346, 5.832, 20.359], [-4.07, 2.342, 21.547], [-7.643, 3.874, 20.842], [1.355, 6.702, 21.618], [-2.921, 8.939, 21.606], [-2.058, 4.947, 22.588], [-6.384, 7.036, 22.529], [-1.529, 0.84, 23.004], [-6.249, 3.967, 23.854]]}}], "notes_on_the_results": {"notes": ["in cell 1 the two interfaces together are rich in the semiconductor's anions, as the search could choose among a face's endings and add atoms; a real contact with fewer to draw on could have another barrier", "at electron barriers under 0.08 eV the Fermi level is inside r²SCAN's own conduction band, whose electrons may hold the barrier up", "a negative interface energy may mean that the two crystals gain by reacting, or may come from where a free chemical potential was put in its range. The barrier is that of the arrangements found, and another search could give a different one", "the search could add or remove atoms at the chemical potentials given, as if from a reservoir, and the interface energy includes what that gained; had the two crystals been their only source, with pure elements left over or the alloy's proportions shifted, the same cells would give 0.38 J/m², or less if those elements reacted in turn", "along (001) this ordered alloy is a stack of pure planes, and the search tried only three of each face's four endings, so which parent compound's layer meets the contact, and a surplus of up to a plane, may come from that limit or from only a slight preference"]}, "run_times": ["structure search with the learned potential PET-MAD, 3 runs (127 to 135 atoms): 540 to 712 s each on 16 vCPUs (AMD EPYC).", "r²SCAN relaxation in our DFT code (127 atoms): 208 s on 16 vCPUs (Intel Xeon).", "r²SCAN single point in our DFT code (127 atoms): 817 s on 60 vCPUs (Intel Xeon)."]}